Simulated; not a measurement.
{"formula": "Rb2GdTbTe4", "space_group": "P-3m1", "property": "magnetic ground state among collinear orders", "method": {"name": "r²SCAN+rVV10", "program": "our DFT code", "known_error": "On compounds whose moments are Gd's in our tests, it told rightly whether a magnet has a net moment or is an antiferromagnet in 74 of 88, and gave a net moment to 14 of the 68 antiferromagnets. Its competing phases and elements may have used any of our builds. Put on one zero, their energies agreed within 0.13 meV per atom in nine of ten, but about one magnetic run in fifty ended in another state."}, "notes": ["The moments are spins alone, and a site's is that within a sphere whose radius is about 0.4 of its atom's shortest bond.", "Tb is calculated as trivalent, with its 4f electrons held in the core, so their moment and levels are left out. Its PAW file is pslibrary's, regenerated with an added f projector that was set by agreement with VASP.", "The ground state leaves out spin–orbit coupling, which may narrow its gap.", "The gap in r²SCAN+rVV10 is typically 20 to 30% too narrow, by our tests.", "The nearest spins form triangles, whose three spins can't all be opposed. So a non-collinear order, which this search leaves out, may be lower."], "caution": "Some of these results are doubtful; see the notes after them.", "structure": {"cell": {"a": 4.502, "c": 16.928}, "sites": [["Rb", "2d", "1/3", "2/3", 0.2507], ["Gd", "1a", 0, 0, 0], ["Tb", "1b", 0, 0, 0.5], ["Te", "2d", "1/3", "2/3", 0.6007], ["Te", "2d", "1/3", "2/3", 0.898]], "relaxed_in": "r²SCAN+rVV10", "starting_structure": "a calculated one from the Open Quantum Materials Database"}, "values": {"magnetic_order_without_the_4f_moments_of_Tb": "antiferromagnetic", "kind_of_order_is_decided_in_this_method": true, "net_moment_without_the_4f_moments_of_Tb_μB_per_formula_unit": 0.0, "site_moments_without_the_4f_moments_of_Tb_μB": {"Gd": [7.03, -7.03]}, "list_of_orders": [{"order": "the ground state's order (spins opposed in 2/3 of the Gd–Gd pairs at 4.50 Å and none at 16.93 Å)", "energy_meV_per_magnetic_atom": -1.3}, {"order": "spins opposed in 2/3 of the Gd–Gd pairs at 4.50 Å and all at 16.93 Å", "energy_meV_per_magnetic_atom": -1.3}, {"order": "spins opposed in none of the Gd–Gd pairs at 4.50 Å and all at 16.93 Å", "energy_meV_per_magnetic_atom": 0.0}, {"order": "parallel spins", "energy_meV_per_magnetic_atom": 0}]}, "ground_state": {"method": "r²SCAN+rVV10", "program": "our DFT code", "energy_above_hull_meV_per_atom": 3}, "notes_on_the_results": {"notes": ["By their coarse meshes of k-points, the list's energies can be several meV off.", "Spins are opposed in 2/3 of the Gd–Gd pairs at 4.50 Å. The spins form alternating (100) layers, 3.9 Å apart.", "This is the lowest state found from four collinear starts. The list's distances and energies, per Gd, are from rougher runs with fewer k-points, on the structure relaxed from parallel spins. With the full k-points, and relaxed only where that promised a gain, this state lies 1.1 meV per Gd below parallel spins. Relaxing this order promised next to no gain, so its structure is the one to which the parallel start relaxed.", "A further run with spin–orbit coupling gave no result, since in it the electrons did not reach self-consistency."]}}